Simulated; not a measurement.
{"formula": "BaRhCuZn", "space_group": "R3m", "property": "electric field gradients and quadrupole couplings", "method": {"name": "r²SCAN", "program": "dft", "known_error": "In our tests on 74 crystals, 83 quadrupole couplings of various elements lay typically 10% from the measured ones, and within 25% four times in five, though small ones can be far off."}, "notes": ["The gradients are for atoms at rest. Vzz is the tensor's principal value of largest size. A coupling is the size of eQVzz/h, for the isotope's tabulated quadrupole moment Q (Stone, IAEA, INDC(NDS)-0833, 2021)."], "caution": "Some of these results are doubtful; see the notes after them.", "structure": {"cell": {"a": 4.357, "c": 16.468}, "sites": [["Ba", "3a", 0, 0, 0], ["Rh", "3a", 0, 0, 0.1861], ["Cu", "3a", 0, 0, 0.8163], ["Zn", "3a", 0, 0, 0.5056]], "relaxed_in": "r²SCAN", "starting_structure": "a calculated one from the Alexandria database"}, "values": {"sites": {"Ba": {"Vzz_1e21_V_per_m2": -15.0, "asymmetry": 0.0, "isotope": "137Ba", "quadrupole_coupling_size_MHz": 85.5, "highest_NQR_line_MHz": 42.8}, "Rh": {"Vzz_1e21_V_per_m2": 7.57, "asymmetry": 0.0}, "Cu": {"Vzz_1e21_V_per_m2": 7.23, "asymmetry": 0.0, "Vzz_axis": "along c", "isotope": "63Cu", "quadrupole_coupling_size_MHz": 38.4, "highest_NQR_line_MHz": 19.2}, "Zn": {"Vzz_1e21_V_per_m2": 8.94, "asymmetry": 0.0, "isotope": "67Zn", "quadrupole_coupling_size_MHz": 26.4, "highest_NQR_line_MHz": 7.91}}}, "ground_state": {"method": "r²SCAN", "program": "dft", "energy_above_hull_meV_per_atom": 13, "magnetic_order": "none"}, "notes_on_the_results": {"notes": ["By Löwdin's projections, Cu's d orbitals hold 9.77 electrons, and dxy + dx²−y² − (dxz + dyz)/2 − dz² is −0.02, with z along the axis of Vzz. These counts move charge from anions to cations, so they compare only between sites with like neighbours, and to about 0.03 electron. A positive imbalance makes Vzz more positive, but uneven p orbitals, which aren't counted, often outweigh it.", "At Ba, Rh and Zn, a coarser mesh of k-points may change the gradient by up to a quarter, or by 0.04 × 10²¹ V/m² where it is small."]}, "run_times": {"this_property": ["r²SCAN single point with electric field gradients, 2 runs (4 atoms): 20 s (5,324 k-points) and 48 s (12,544 k-points) on 16 vCPUs (AMD EPYC).", "r²SCAN single point (4 atoms, 2,560 k-points): 51 s on 4 vCPUs (AMD EPYC).", "Together these used 22 vCPU-minutes."]}}